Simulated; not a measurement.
{"formula": "Cs3Ag3Ta2S8", "space_group": "C2", "property": "electric field gradients and quadrupole couplings", "method": {"name": "r²SCAN+rVV10", "program": "dft", "known_error": "In our tests on 74 crystals, 83 quadrupole couplings of various elements lay typically 10% from the measured ones, and within 25% four times in five, though small ones can be far off."}, "notes": ["The gradients are for atoms at rest. Vzz is the tensor's principal value of largest size. A coupling is the size of eQVzz/h, for the isotope's tabulated quadrupole moment Q (Stone, IAEA, INDC(NDS)-0833, 2021). A site's number counts its element's sites in the structure's order.", "Spin–orbit coupling is left out, which can move the gradients at and beside Ta. In our tests it moved some heavy elements' by next to nothing, and Bi's in Bi₂Se₃ by over half.", "The remaining notes are on the crystal's structure and ground state.", "r²SCAN+rVV10 puts Cu's and Ag's filled d levels too high, so such a compound's gap is typically 0.6 to 1.1 eV too narrow, and can close."], "caution": "Some of these results are doubtful; see the notes after them.", "structure": {"cell": {"a": 21.085, "b": 5.956, "c": 7.547, "beta": 95.81}, "sites": [["Cs", "2a", 0, 0, 0], ["Cs", "4c", 0.1768, 0.5526, 0.1881], ["Ag", "2b", 0, 0.2816, 0.5], ["Ag", "4c", 0.1308, 0.7861, 0.6695], ["Ta", "4c", 0.1322, 0.2847, 0.6882], ["S", "4c", 0.0488, 0.5021, 0.7714], ["S", "4c", 0.1016, 0.0806, 0.4313], ["S", "4c", 0.1632, 0.0572, 0.9238], ["S", "4c", 0.2175, 0.4996, 0.6418]], "relaxed_in": "r²SCAN+rVV10", "starting_structure": "a guess, made by putting other elements into another crystal's structure, and relaxing or resizing it with learned potentials"}, "values": {"sites": {"Cs1": {"Vzz_1e21_V_per_m2": -4.53, "asymmetry": 0.68, "isotope": "133Cs", "quadrupole_coupling_size_MHz": 0.376, "highest_NQR_line_MHz": 0.076}, "Cs2": {"Vzz_1e21_V_per_m2": 5.08, "asymmetry": 0.25, "isotope": "133Cs", "quadrupole_coupling_size_MHz": 0.422, "highest_NQR_line_MHz": 0.09}, "Ag1": {"Vzz_1e21_V_per_m2": -4.58, "asymmetry": 0.19}, "Ag2": {"Vzz_1e21_V_per_m2": -5.48, "asymmetry": 0.1}, "Ta": {"Vzz_1e21_V_per_m2": 3.12, "asymmetry": 0.24, "isotope": "181Ta", "quadrupole_coupling_size_MHz": 239, "highest_NQR_line_MHz": 50.9}, "S1": {"Vzz_1e21_V_per_m2": 3.38, "asymmetry": 0.84, "Vzz_axis": "at 86° to its shortest bond (to Ta)", "isotope": "33S", "quadrupole_coupling_size_MHz": 5.68, "highest_NQR_line_MHz": 3.15}, "S2": {"Vzz_1e21_V_per_m2": 4.14, "asymmetry": 0.55, "Vzz_axis": "at 89° to its shortest bond (to Ta)", "isotope": "33S", "quadrupole_coupling_size_MHz": 6.95, "highest_NQR_line_MHz": 3.65}, "S3": {"Vzz_1e21_V_per_m2": 4.75, "asymmetry": 0.35, "Vzz_axis": "towards a neighbouring Ag", "isotope": "33S", "quadrupole_coupling_size_MHz": 7.97, "highest_NQR_line_MHz": 4.06}, "S4": {"Vzz_1e21_V_per_m2": 5.53, "asymmetry": 0.09, "Vzz_axis": "towards a neighbouring Ag", "isotope": "33S", "quadrupole_coupling_size_MHz": 9.27, "highest_NQR_line_MHz": 4.64}}}, "ground_state": {"method": "r²SCAN+rVV10", "program": "dft", "energy_above_hull_meV_per_atom": 0, "magnetic_order": "none"}, "notes_on_the_results": {"notes": ["By Löwdin's projections, S2's p orbital along the axis of Vzz holds 1.55 electrons, and the two across it 1.57 each on average; S3's p orbital along the axis of Vzz holds 1.52 electrons, and the two across it 1.54 each on average; S4's p orbital along the axis of Vzz holds 1.51 electrons, and the two across it 1.54 each on average. These counts move charge from anions to cations, so they compare only between sites with like neighbours, and to about 0.03 electron. In our tests an imbalance of under 0.2 electron followed the gradient poorly.", "Where the asymmetry is near 1, Vzz's sign and axis say little."]}, "run_times": {"this_property": ["r²SCAN+rVV10 single point with electric field gradients (16 atoms, 100 k-points): 35 s on 16 vCPUs (Intel Xeon).", "r²SCAN+rVV10 single point (16 atoms, 100 k-points): 22 s on 16 vCPUs (AMD EPYC).", "Together these used 15 vCPU-minutes."]}}